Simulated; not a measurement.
{"formula": "Na2NiAlF7", "space_group": "Imma", "property": "infrared spectrum", "method": {"name": "r²SCAN+U (U = 2.4 eV on Ni), from the harmonic vibrations at Γ and the Born charges, with those charges from Berry phases, and with the electronic permittivity in HSE06", "program": "dft", "known_error": "In our tests of r²SCAN on 200 measured infrared and Raman lines of 41 crystals, half of the frequencies were within 1.6% and nine in ten within 7%, soft ones worst, but no intensity was compared with a measurement; none of those tests was on a magnet."}, "notes": ["In our tests HSE06's electronic permittivity was 5% below the measured one in MnO, and 7 to 25% below PBEsol+U's in four oxides.", "By symmetry, the optical modes are 6Ag + 4B1g + 5B2g + 6B3g, seen in Raman spectra alone; 13B1u + 11B2u + 10B3u, seen in infrared spectra alone; and 8Au, seen in neither.", "Only a few kinds of bond are examined in naming a mode's motion, so it may also stretch others.", "The lines are at their harmonic, transverse frequencies. Stability away from Γ wasn't calculated. Intensities are areas, averaged over directions and for a mole of the formula as it's written. A relative one has the largest as 100, and is null where symmetry forbids the line. Brackets give the direction of the field that is absorbed. Only the main shares of the kinetic energy are given.", "The remaining notes are on the crystal's structure and ground state.", "In our tests on five chlorides and bromides, the gap in r²SCAN with a U was up to 1.5 eV too narrow. We have tested no fluoride, whose gap may be several eV too narrow.", "r²SCAN+U can choose the wrong magnetic order, or give one to a crystal that really has none."], "caution": "Some of these results are doubtful; see the notes after them.", "values": {"infrared_active_lines": 34, "strongest_line_cm-1": 615, "its_intensity_km_per_mol": 506, "total_intensity_km_per_mol": 2629, "highest_polar_longitudinal_frequency_cm-1": 713, "lines": [{"frequency_cm-1": 9, "symmetry": "B1u (∥ c)", "relative_intensity": 6, "raman_active": false, "kinetic_energy": "Na 94%"}, {"frequency_cm-1": 25, "symmetry": "B3u (∥ a)", "relative_intensity": 0, "raman_active": false, "kinetic_energy": "Na 97%"}, {"frequency_cm-1": 56, "symmetry": "B1g", "relative_intensity": null, "raman_active": true, "kinetic_energy": "F 100%"}, {"frequency_cm-1": 62, "symmetry": "B2u (∥ b)", "relative_intensity": 15, "raman_active": false, "kinetic_energy": "Na 82%, F 15%"}, {"frequency_cm-1": 97, "symmetry": "B3g", "relative_intensity": null, "raman_active": true, "kinetic_energy": "F 100%"}, {"frequency_cm-1": 102, "symmetry": "Au", "relative_intensity": null, "raman_active": false, "kinetic_energy": "Na 96%"}, {"frequency_cm-1": 107, "symmetry": "B1u (∥ c)", "relative_intensity": 19, "raman_active": false, "kinetic_energy": "Na 88%"}, {"frequency_cm-1": 117, "symmetry": "B3u (∥ a)", "relative_intensity": 5, "raman_active": false, "kinetic_energy": "Na 74%"}, {"frequency_cm-1": 122, "symmetry": "B2u (∥ b)", "relative_intensity": 10, "raman_active": false, "kinetic_energy": "F 50%, Na 44%"}, {"frequency_cm-1": 130, "symmetry": "B2u (∥ b)", "relative_intensity": 0, "raman_active": false, "kinetic_energy": "F 36%, Na 35%, Ni 19%"}, {"frequency_cm-1": 133, "symmetry": "B2g", "relative_intensity": null, "raman_active": true, "kinetic_energy": "F 100%"}, {"frequency_cm-1": 136, "symmetry": "B3u (∥ a)", "relative_intensity": 16, "raman_active": false, "kinetic_energy": "Na 90%"}, {"frequency_cm-1": 136, "symmetry": "Au", "relative_intensity": null, "raman_active": false, "kinetic_energy": "F 57%, Na 23%, Al 20%"}, {"frequency_cm-1": 138, "symmetry": "B1u (∥ c)", "relative_intensity": 0, "raman_active": false, "kinetic_energy": "F 71%"}, {"frequency_cm-1": 148, "symmetry": "B3g", "relative_intensity": null, "raman_active": true, "kinetic_energy": "F 100%"}, {"frequency_cm-1": 152, "symmetry": "Au", "relative_intensity": null, "raman_active": false, "kinetic_energy": "Na 75%, F 20%"}, {"frequency_cm-1": 153, "symmetry": "Ag", "relative_intensity": null, "raman_active": true, "kinetic_energy": "F 100%"}, {"frequency_cm-1": 156, "symmetry": "B3u (∥ a)", "relative_intensity": 0, "raman_active": false, "kinetic_energy": "F 50%, Ni 34%"}, {"frequency_cm-1": 157, "symmetry": "B1u (∥ c)", "relative_intensity": 1, "raman_active": false, "kinetic_energy": "F 44%, Na 42%"}, {"frequency_cm-1": 165, "symmetry": "B1g", "relative_intensity": null, "raman_active": true, "kinetic_energy": "F 100%"}, {"frequency_cm-1": 184, "symmetry": "B2g", "relative_intensity": null, "raman_active": true, "kinetic_energy": "F 100%"}, {"frequency_cm-1": 185, "symmetry": "B2u (∥ b)", "relative_intensity": 8, "raman_active": false, "kinetic_energy": "F 48%, Na 45%"}, {"frequency_cm-1": 188, "symmetry": "B1u (∥ c)", "relative_intensity": 1, "raman_active": false, "kinetic_energy": "Na 61%, F 18%, Ni 16%"}, {"frequency_cm-1": 190, "symmetry": "B3u (∥ a)", "relative_intensity": 20, "raman_active": false, "kinetic_energy": "Ni 46%, F 46%"}, {"frequency_cm-1": 192, "symmetry": "Au", "relative_intensity": null, "raman_active": false, "kinetic_energy": "Ni 58%, F 38%"}, {"frequency_cm-1": 206, "symmetry": "B2u (∥ b)", "relative_intensity": 2, "raman_active": false, "kinetic_energy": "F 84%"}, {"frequency_cm-1": 208, "symmetry": "B1u (∥ c)", "relative_intensity": 0, "raman_active": false, "kinetic_energy": "F 37%, Ni 36%, Na 25%"}, {"frequency_cm-1": 223, "symmetry": "Au", "relative_intensity": null, "raman_active": false, "kinetic_energy": "F 99%"}, {"frequency_cm-1": 240, "symmetry": "Ag", "relative_intensity": null, "raman_active": true, "kinetic_energy": "F 100%"}, {"frequency_cm-1": 250, "symmetry": "B3u (∥ a)", "relative_intensity": 3, "raman_active": false, "kinetic_energy": "F 83%, Ni 15%"}, {"frequency_cm-1": 256, "symmetry": "Au", "relative_intensity": null, "raman_active": false, "kinetic_energy": "F 77%, Ni 21%"}, {"frequency_cm-1": 266, "symmetry": "B3u (∥ a)", "relative_intensity": 5, "raman_active": false, "kinetic_energy": "F 64%, Ni 29%"}, {"frequency_cm-1": 267, "symmetry": "B2u (∥ b)", "relative_intensity": 5, "raman_active": false, "kinetic_energy": "F 51%, Na 37%"}, {"frequency_cm-1": 275, "symmetry": "B1u (∥ c)", "relative_intensity": 4, "raman_active": false, "kinetic_energy": "F 60%, Na 35%"}, {"frequency_cm-1": 290, "symmetry": "B3g", "relative_intensity": null, "raman_active": true, "kinetic_energy": "F 100%"}, {"frequency_cm-1": 294, "symmetry": "B1g", "relative_intensity": null, "raman_active": true, "kinetic_energy": "F 100%"}, {"frequency_cm-1": 315, "symmetry": "B1u (∥ c)", "relative_intensity": 11, "raman_active": false, "kinetic_energy": "F 69%, Ni 21%"}, {"frequency_cm-1": 317, "symmetry": "B2u (∥ b)", "relative_intensity": 32, "raman_active": false, "kinetic_energy": "F 70%, Ni 19%"}, {"frequency_cm-1": 330, "symmetry": "Ag", "relative_intensity": null, "raman_active": true, "kinetic_energy": "F 100%"}, {"frequency_cm-1": 332, "symmetry": "B2g", "relative_intensity": null, "raman_active": true, "kinetic_energy": "F 100%"}, {"frequency_cm-1": 343, "symmetry": "B3g", "relative_intensity": null, "raman_active": true, "kinetic_energy": "F 100%"}, {"frequency_cm-1": 343, "symmetry": "Ag", "relative_intensity": null, "raman_active": true, "kinetic_energy": "F 100%"}, {"frequency_cm-1": 364, "symmetry": "B1u (∥ c)", "relative_intensity": 3, "raman_active": false, "kinetic_energy": "F 47%, Al 22%, Na 17%"}, {"frequency_cm-1": 383, "symmetry": "B2u (∥ b)", "relative_intensity": 2, "raman_active": false, "kinetic_energy": "F 57%, Al 17%"}, {"frequency_cm-1": 389, "symmetry": "B1u (∥ c)", "relative_intensity": 22, "raman_active": false, "kinetic_energy": "Ni 46%, F 43%"}, {"frequency_cm-1": 412, "symmetry": "B3g", "relative_intensity": null, "raman_active": true, "kinetic_energy": "F 100%", "motion": "stretches Al–F"}, {"frequency_cm-1": 414, "symmetry": "B2g", "relative_intensity": null, "raman_active": true, "kinetic_energy": "F 100%"}, {"frequency_cm-1": 433, "symmetry": "Ag", "relative_intensity": null, "raman_active": true, "kinetic_energy": "F 100%"}, {"frequency_cm-1": 441, "symmetry": "B2u (∥ b)", "relative_intensity": 2, "raman_active": false, "kinetic_energy": "F 50%, Al 30%"}, {"frequency_cm-1": 457, "symmetry": "B1u (∥ c)", "relative_intensity": 7, "raman_active": false, "kinetic_energy": "F 54%, Al 25%, Ni 18%"}, {"frequency_cm-1": 465, "symmetry": "B1g", "relative_intensity": null, "raman_active": true, "kinetic_energy": "F 100%", "motion": "stretches Al–F"}, {"frequency_cm-1": 478, "symmetry": "B3u (∥ a)", "relative_intensity": 33, "raman_active": false, "kinetic_energy": "F 82%, Ni 17%"}, {"frequency_cm-1": 493, "symmetry": "B3u (∥ a)", "relative_intensity": 27, "raman_active": false, "kinetic_energy": "F 46%, Al 36%, Ni 17%"}, {"frequency_cm-1": 503, "symmetry": "Au", "relative_intensity": null, "raman_active": false, "kinetic_energy": "F 54%, Al 30%"}, {"frequency_cm-1": 547, "symmetry": "B1u (∥ c)", "relative_intensity": 75, "raman_active": false, "kinetic_energy": "Al 55%, F 44%", "motion": "stretches Al–F"}, {"frequency_cm-1": 550, "symmetry": "B2u (∥ b)", "relative_intensity": 4, "raman_active": false, "kinetic_energy": "Al 61%, F 38%", "motion": "stretches Al–F"}, {"frequency_cm-1": 569, "symmetry": "B2g", "relative_intensity": null, "raman_active": true, "kinetic_energy": "F 100%"}, {"frequency_cm-1": 598, "symmetry": "B3g", "relative_intensity": null, "raman_active": true, "kinetic_energy": "F 100%", "motion": "stretches Al–F"}, {"frequency_cm-1": 615, "symmetry": "B2u (∥ b)", "relative_intensity": 100, "raman_active": false, "kinetic_energy": "F 52%, Al 48%", "motion": "stretches Al–F"}, {"frequency_cm-1": 621, "symmetry": "B1u (∥ c)", "relative_intensity": 19, "raman_active": false, "kinetic_energy": "F 50%, Al 49%", "motion": "stretches Al–F"}, {"frequency_cm-1": 623, "symmetry": "Ag", "relative_intensity": null, "raman_active": true, "kinetic_energy": "F 100%", "motion": "stretches Al–F"}, {"frequency_cm-1": 639, "symmetry": "Au", "relative_intensity": null, "raman_active": false, "kinetic_energy": "F 53%, Al 46%", "motion": "stretches Al–F"}, {"frequency_cm-1": 644, "symmetry": "B3u (∥ a)", "relative_intensity": 63, "raman_active": false, "kinetic_energy": "F 58%, Al 41%", "motion": "stretches Al–F"}]}, "structure": {"cell": {"a": 7.029, "b": 10.033, "c": 7.324}, "sites": [["Na", "4a", 0, 0, 0], ["Na", "4c", 0.25, 0.25, 0.25], ["Ni", "4d", 0.25, 0.25, 0.75], ["Al", "4b", 0, 0, 0.5], ["F", "4e", 0, 0.25, 0.8735], ["F", "8h", 0, 0.084, 0.2781], ["F", "16j", 0.187, 0.1124, 0.5651]], "relaxed_in": "r²SCAN+U (U = 2.4 eV on Ni)", "starting_structure": "a calculated one from the Materials Project"}, "ground_state": {"method": "r²SCAN+U", "program": "dft", "energy_above_hull_meV_per_atom": 4, "magnetic_order": "antiferromagnetic"}, "notes_on_the_results": {"notes": ["The Born charges, as means over directions and each element's atoms, are 1.10 for Na, 2.01 for Ni, 2.87 for Al and −1.01 for F. A line's dipole needn't follow from the mean Born charges, since their principal values run from −1.54 to −0.70 for F.", "The polar mode at 9 cm⁻¹ is so soft that a small error in the forces would move it far.", "The lowest vibration at Γ, at 9 cm⁻¹, is too near zero to tell whether the crystal would distort."]}, "run_times": {"this_property": ["r²SCAN+U finite-difference Γ-point phonons with their ground state (22 atoms, 48 k-points, spin-polarised): 3.8 min on 16 vCPUs (AMD EPYC).", "r²SCAN+U single point with Berry-phase polarisation, 22 runs (22 atoms, 4×4×4 k-mesh, spin-polarised): 9 to 32 s each on 16 vCPUs, summing to 6.5 min.", "HSE06 single point (22 atoms, 2×2×2 k-mesh, spin-polarised): 21 s on 16 vCPUs (AMD EPYC).", "HSE06 DFPT permittivity and Born charges with their ground state (22 atoms, 2×2×2 k-mesh, further k-points of its own for the field's response, spin-polarised): 2.1 min on 16 vCPUs (AMD EPYC).", "Together these used 3.4 vCPU-hours."]}}